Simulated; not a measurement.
{"formula": "Rh3PtBi4", "space_group": "P2/m", "property": "electric field gradients and quadrupole couplings", "method": {"name": "r²SCAN", "program": "dft", "known_error": "These runs use's own PAW data, which differ from the ground state's."}, "notes": ["Spin–orbit coupling is left out, which can move the gradients at and beside Pt and Bi. In our tests it moved some heavy elements' by next to nothing, and Bi's in Bi₂Se₃ by over half.", "We haven't compared a gradient at Pt with measurement, so the known error doesn't cover it."], "caution": "Some of these results are doubtful; see the notes after them.", "values": {"sites": {"Rh1": {"Vzz_1e21_V_per_m2": -3.48, "asymmetry": 0.04}, "Rh2": {"Vzz_1e21_V_per_m2": -3.79, "asymmetry": 0.04}, "Rh3": {"Vzz_1e21_V_per_m2": -2.73, "asymmetry": 0.14}, "Pt": {"Vzz_1e21_V_per_m2": -14.2, "asymmetry": 0.01}, "Bi1": {"Vzz_1e21_V_per_m2": -18.2, "asymmetry": 0.74, "Vzz_axis": "at 42° to its shortest bond (to Rh)", "isotope": "209Bi", "quadrupole_coupling_size_MHz": 186, "highest_NQR_line_MHz": 29.5}, "Bi2": {"Vzz_1e21_V_per_m2": -17.7, "asymmetry": 0.97, "isotope": "209Bi", "quadrupole_coupling_size_MHz": 181, "highest_NQR_line_MHz": 27.7}}}, "structure": {"cell": {"a": 5.656, "b": 4.188, "c": 7.261, "beta": 90.1}, "sites": [["Rh", "1a", 0, 0, 0], ["Rh", "1d", 0.5, 0, 0], ["Rh", "1f", 0, 0.5, 0.5], ["Pt", "1h", 0.5, 0.5, 0.5], ["Bi", "2m", 0.2433, 0, 0.6715], ["Bi", "2n", 0.2477, 0.5, 0.1619]], "relaxed_in": "r²SCAN", "starting_structure": "a guess, made by putting other elements into another crystal's structure, and relaxing or resizing it with learned potentials"}, "ground_state": {"method": "r²SCAN", "program": "dft", "energy_above_hull_meV_per_atom": 7, "magnetic_order": "none"}, "notes_on_the_results": {"notes": ["The gradients are for atoms at rest. Vzz is the tensor's principal value of largest size. A coupling is the size of eQVzz/h, for the isotope's tabulated quadrupole moment Q (Stone, IAEA, INDC(NDS)-0833, 2021, and for Bi arXiv:2503.19488). A site's number counts its element's sites in the structure's order.", "By Löwdin's projections in the DFT code, Bi1's p orbital along the axis of Vzz holds 1.06 electrons, and the two across it 1.02 each on average; Bi2's p orbital along the axis of Vzz holds 1.07 electrons, and the two across it 1.02 each on average. These counts move charge from anions to cations, so they compare only between sites with like neighbours, and to about 0.03 electron. In our tests an imbalance of under 0.2 electron followed the gradient poorly.", "The gradient at Pt is what is left of large parts that cancel.", "At Rh1, Rh2, Rh3 and Pt, a coarser mesh of k-points may change the gradient by up to a quarter, or by 0.04 × 10²¹ V/m² where it is small.", "Where the asymmetry is near 1, Vzz's sign and axis say little."]}, "run_times": {"this_property": ["r²SCAN single point with electric field gradients (8 atoms, 2,240 k-points): 70 s on 16 vCPUs (Intel Xeon).", "r²SCAN single point with electric field gradients on a coarser k-mesh as a check (8 atoms, 1,056 k-points): 1.9 min on 4 vCPUs (Intel Xeon).", "r²SCAN single point (8 atoms, 540 k-points): 14 s on 16 vCPUs (AMD EPYC).", "Together these used 30 vCPU-minutes."]}}